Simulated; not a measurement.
{"material": "amorphous SiO₂/largely crystalline HfO₂ with an oxide layer of 75% Al and 25% Ac", "family": "dipole layers between amorphous silica and largely crystalline hafnia", "design": {"dopant": "Ac", "codopant": "Al", "share": 75}, "added_cations_1e14_per_cm2": {"Ac": 1.81, "Al": 5.44}, "method": "Learned potentials made this structure. NEP89 quenched the two films, and PET-MAD relaxed them, and then, with every mass set to 25 u, melted the middle of the stack at 5000 K, held it at 3200 K for 4.5 ps, cooled it to 1400 K in 9 ps and then to 100 K, and relaxed it. r²SCAN at 500 eV (PAW, Γ point, dipole correction) then relaxed it for up to 12 steps, towards 0.12 eV/Å. Atoms tagged 0 stayed where the potentials put them, and those tagged 2 moved as one body. The undoped stacks' and crystalline oxides' values were calculated beforehand in the DFT code, with the same PAW files. A threshold shift is the vacuum step of a blank, which is the same stack with a layer of HfO₂, less this stack's.", "check_against_measurements": "This method missed its check: for six elements, differences between mean shifts were 0.32 V off, where 0.25 was allowed and predicting no change gives 0.44. That supports a large change's direction, and not its size. The other quantities are unchecked. No measured shift was compared for Ac. Measured with Al alone, in other stacks: +40 mV for each 10¹⁴/cm² (Suarez-Segovia et al., IEEE Electron Device Letters), and +0.12 V for 0.56 nm of its oxide (Zheng et al., IEEE Transactions on Electron Devices, 2022).", "limits": "There is no silicon channel, gate metal or fixed charge, and the layer was put at the interface by hand. The potentials have no explicit long-range electrostatics. PET-MAD's energies favour large dipoles more than r²SCAN's do, so it probably exaggerates differences between layers. The slab's free faces can set its gap. The melt's height is fixed by an assumed volume for each oxide, which the added thickness mostly repeats.", "note": "This is one small glass. Its step scatters from glass to glass by 0.6 to 1.2 V, depending on the layer, so only the mean of many is a prediction. A state's shares are as the DFT code divides it among the atoms, and another division would give other shares.", "zero_of_the_shifts": "The blank only adds HfO₂ to HfO₂, which should shift nothing, yet its vacuum step lies 0.26 ± 0.05 V from that of the stack with no layer, for an unknown cause. So the zero of these shifts is unsure by about that much, and those from the blank were mostly more negative than the measured ones. This layer's mean shift is negative from the blank and positive from the stack with no layer, so the calculation doesn't show which way it moves a threshold.", "threshold_shift_of_all_cells_V": {"mean": -0.082, "standard_error": 0.082, "cells": 128, "mean_from_the_stack_with_no_layer": 0.183}, "r2SCAN": {"vacuum_step_hafnia_less_silica_eV": -1.843, "slab_gap_eV": 4.111, "highest_filled_state_shares": {"Si": 0.03, "O": 0.95, "Hf": 0.0, "Al": 0.0, "Ac": 0.02}, "lowest_empty_state_shares": {"Si": 0.01, "O": 0.39, "Hf": 0.6, "Al": 0.0, "Ac": 0.0}, "threshold_shift_V": -0.179, "largest_force_left_eV_per_angstrom": 0.379, "dopants": {"Ac": {"effective_coordination_number": 5.01, "oxygen_bond_angstrom": 2.504, "share_of_its_oxygens_on_Si": 0.36, "share_of_its_oxygens_on_Hf": 0.64}, "Al": {"effective_coordination_number": 4.11, "oxygen_bond_angstrom": 1.78, "share_of_its_oxygens_on_Si": 0.48, "share_of_its_oxygens_on_Hf": 0.57}}, "Si_O_Si_bridges": 39, "oxygens_on_one_Si": 18, "O_O_bonds": 0}, "structure_from_the_learned_potentials": {"cell_angstrom": [10.5, 10.5, 29.0], "elements": "Si O Si O Si O Si Si O O O Si O Si O O O Si O O O O Si O Si O O O O Si O O O O O O Si Si Si Si Si O O O O O Si O O O O O O O O O Si O O O Si Si O O O Si O Si O O Si Si O O Hf Hf O O Hf O Hf O O O O Hf Hf O Hf O Hf O O Hf O O O O O Hf O Hf O O O O Hf O O O O Hf O O Hf O O Hf Hf O O Hf O Hf Hf O Hf O O O Hf O O O Hf O O O O O O Hf Hf O O Al O O O O Al O Ac O O O Al Al Al Ac O Al O O", "tags": "01010000111111011111110110011001001011101000011110000010000101001101001012122112212112211222111221112121111122121111221112221212122122122212122211111111111111111111", "positions_angstrom": [[3.743, 9.258, 7.446], [5.77, 6.393, 12.538], [0.996, 9.025, 6.604], [3.282, 2.856, 11.201], [5.669, 6.847, 7.612], [3.729, 0.395, 7.659], [1.188, 6.043, 6.285], [9.689, 3.949, 6.053], [7.08, 8.221, 15.754], [2.323, 7.274, 13.284], [6.542, 3.946, 13.128], [8.708, 1.064, 9.461], [1.507, 7.693, 10.628], [0.113, 4.643, 11.795], [6.398, 7.084, 9.037], [9.795, 7.577, 14.719], [5.789, 2.395, 15.42], [6.224, 4.988, 11.922], [0.161, 4.586, 10.163], [8.746, 10.211, 10.393], [7.677, 1.579, 12.875], [1.448, 4.05, 12.49], [3.985, 4.706, 6.406], [6.395, 9.698, 11.599], [2.926, 3.476, 12.66], [5.349, 4.508, 5.48], [6.988, 3.467, 7.314], [8.825, 2.25, 10.531], [1.513, 10.246, 10.371], [10.188, 5.199, 8.719], [9.614, 4.097, 7.681], [4.979, 0.39, 13.568], [8.946, 6.193, 9.004], [3.477, 3.138, 6.645], [0.072, 6.207, 12.244], [4.702, 2.614, 8.726], [3.39, 0.65, 13.993], [9.648, 8.94, 13.894], [4.704, 2.904, 10.343], [4.295, 1.884, 7.342], [9.122, 2.142, 12.109], [2.595, 9.152, 6.296], [4.532, 5.652, 7.656], [8.241, 4.316, 5.348], [0.747, 9.041, 8.215], [5.199, 4.379, 10.788], [1.161, 7.428, 12.202], [8.299, 9.076, 12.982], [8.109, 7.765, 10.822], [8.18, 1.117, 6.31], [0.695, 7.567, 5.938], [9.844, 1.242, 8.319], [0.072, 10.287, 6.116], [0.232, 5.026, 5.467], [2.496, 10.363, 12.956], [2.716, 5.594, 5.881], [6.854, 4.629, 6.163], [5.634, 1.477, 6.529], [7.288, 1.22, 8.721], [5.61, 1.778, 10.982], [9.772, 1.103, 6.668], [7.92, 9.219, 11.376], [5.046, 8.304, 7.109], [3.22, 8.6, 8.839], [7.495, 5.283, 10.915], [7.67, 6.526, 9.906], [6.85, 6.189, 6.672], [1.743, 8.905, 9.524], [0.929, 5.877, 7.896], [10.278, 2.436, 5.869], [3.359, 10.05, 19.964], [7.044, 1.832, 7.224], [7.018, 1.489, 19.376], [3.109, 3.157, 21.639], [6.121, 1.505, 17.591], [1.86, 6.649, 23.226], [5.963, 4.903, 23.649], [4.186, 4.931, 19.908], [5.809, 8.312, 17.415], [0.714, 4.9, 23.652], [1.861, 3.151, 23.226], [1.681, 4.02, 19.04], [8.358, 3.15, 21.64], [9.521, 1.54, 19.977], [3.024, 0.337, 15.534], [9.772, 8.399, 22.121], [7.11, 3.151, 23.226], [6.985, 4.942, 19.754], [3.256, 3.026, 19.484], [0.716, 8.4, 23.646], [4.523, 8.403, 22.121], [5.637, 10.153, 21.836], [7.318, 8.654, 18.918], [5.638, 4.995, 18.21], [4.436, 8.029, 15.816], [0.715, 1.402, 23.648], [8.357, 6.654, 21.639], [0.361, 1.527, 16.355], [1.443, 8.593, 16.701], [4.144, 3.662, 15.374], [3.156, 4.905, 23.598], [8.289, 6.62, 19.476], [0.386, 6.648, 21.836], [1.979, 6.903, 18.985], [4.136, 8.605, 20.046], [4.65, 3.088, 17.975], [8.54, 10.347, 19.198], [10.188, 10.022, 18.012], [0.388, 3.152, 21.835], [3.107, 10.15, 21.638], [4.914, 5.195, 16.203], [9.773, 4.899, 22.122], [2.116, 9.836, 18.991], [9.688, 6.886, 17.834], [8.545, 6.906, 16.156], [4.032, 1.057, 19.964], [8.407, 1.405, 23.597], [1.859, 10.15, 23.223], [1.652, 0.107, 17.015], [9.615, 3.552, 17.734], [7.137, 3.488, 17.638], [9.773, 1.402, 22.122], [5.965, 1.401, 23.651], [7.109, 6.652, 23.224], [8.373, 3.262, 19.512], [3.157, 8.401, 23.596], [0.598, 8.182, 18.555], [3.157, 1.403, 23.591], [7.142, 6.397, 17.683], [8.404, 4.902, 23.594], [4.523, 4.903, 22.122], [9.474, 4.978, 20.019], [8.408, 8.402, 23.598], [8.357, 10.153, 21.64], [1.065, 3.228, 17.363], [5.636, 3.152, 21.837], [3.108, 6.652, 21.639], [5.966, 8.404, 23.648], [3.786, 4.523, 13.578], [0.384, 10.15, 21.836], [9.645, 8.358, 20.022], [4.525, 1.401, 22.12], [7.111, 10.152, 23.227], [5.636, 6.654, 21.834], [7.983, 0.632, 17.195], [3.513, 6.727, 19.72], [4.707, 6.844, 18.369], [9.453, 3.699, 12.478], [9.699, 10.188, 14.863], [2.305, 1.778, 18.028], [8.423, 3.734, 16.474], [3.074, 2.266, 13.817], [5.581, 8.253, 13.763], [5.267, 10.229, 17.598], [8.396, 5.121, 15.489], [2.255, 4.154, 16.073], [6.092, 0.796, 12.23], [9.235, 0.916, 15.975], [1.063, 10.488, 12.01], [2.522, 6.771, 15.628], [8.491, 2.431, 15.275], [7.089, 2.724, 14.206], [10.345, 1.158, 12.417], [0.31, 8.873, 12.656]]}, "structure_after_r2SCAN": {"cell_angstrom": [10.5, 10.5, 29.0], "elements": "Si O Si O Si O Si Si O O O Si O Si O O O Si O O O O Si O Si O O O O Si O O O O O O Si Si Si Si Si O O O O O Si O O O O O O O O O Si O O O Si Si O O O Si O Si O O Si Si O O Hf Hf O O Hf O Hf O O O O Hf Hf O Hf O Hf O O Hf O O O O O Hf O Hf O O O O Hf O O O O Hf O O Hf O O Hf Hf O O Hf O Hf Hf O Hf O O O Hf O O O Hf O O O O O O Hf Hf O O Al O O O O Al O Ac O O O Al Al Al Ac O Al O O", "tags": "01010000111111011111110110011001001011101000011110000010000101001101001012122112212112211222111221112121111122121111221112221212122122122212122211111111111111111111", "positions_angstrom": [[3.743, 9.258, 7.446], [5.762, 6.688, 12.282], [0.996, 9.025, 6.604], [3.127, 3.28, 10.826], [5.669, 6.847, 7.612], [3.729, 0.395, 7.659], [1.188, 6.043, 6.285], [9.689, 3.949, 6.053], [6.949, 8.754, 15.37], [2.398, 7.634, 13.335], [6.271, 4.242, 13.16], [8.719, 1.187, 9.453], [1.55, 7.843, 10.673], [0.076, 4.878, 11.807], [6.398, 7.084, 9.037], [9.924, 8.042, 14.642], [5.784, 2.859, 15.287], [6.154, 5.228, 11.808], [0.176, 4.716, 10.19], [8.852, 10.392, 10.414], [7.688, 1.88, 12.737], [1.343, 4.138, 12.465], [3.985, 4.706, 6.406], [6.443, 9.928, 11.445], [2.884, 3.853, 12.313], [5.349, 4.508, 5.48], [6.988, 3.467, 7.314], [8.788, 2.463, 10.424], [1.619, 10.389, 10.276], [10.188, 5.199, 8.719], [9.614, 4.097, 7.681], [5.117, 0.692, 13.491], [8.946, 6.193, 9.004], [3.477, 3.138, 6.645], [0.139, 6.435, 12.294], [4.702, 2.614, 8.726], [3.562, 1.144, 13.784], [9.706, 9.365, 13.771], [4.646, 3.117, 10.245], [4.295, 1.884, 7.342], [9.153, 2.398, 11.996], [2.595, 9.152, 6.296], [4.532, 5.652, 7.656], [8.241, 4.316, 5.348], [0.747, 9.041, 8.215], [5.296, 4.554, 10.586], [1.215, 7.686, 12.262], [8.363, 9.287, 12.859], [8.163, 7.955, 10.661], [8.18, 1.117, 6.31], [0.695, 7.567, 5.938], [9.844, 1.242, 8.319], [0.072, 10.287, 6.116], [0.232, 5.026, 5.467], [2.592, 10.799, 12.852], [2.716, 5.594, 5.881], [6.854, 4.629, 6.163], [5.634, 1.477, 6.529], [7.288, 1.22, 8.721], [5.384, 2.022, 11.095], [9.772, 1.103, 6.668], [7.957, 9.375, 11.293], [5.046, 8.304, 7.109], [3.22, 8.6, 8.839], [7.563, 5.441, 10.993], [7.706, 6.624, 9.901], [6.85, 6.189, 6.672], [1.763, 8.989, 9.514], [0.929, 5.877, 7.896], [10.278, 2.436, 5.869], [3.382, 10.805, 19.56], [7.044, 1.832, 7.224], [7.04, 2.176, 19.126], [3.123, 3.922, 21.244], [6.032, 2.149, 17.368], [1.874, 7.414, 22.83], [5.977, 5.668, 23.254], [4.168, 5.71, 19.575], [5.758, 9.005, 17.058], [0.728, 5.664, 23.257], [1.875, 3.916, 22.83], [1.88, 4.99, 18.236], [8.372, 3.915, 21.244], [9.56, 2.265, 19.599], [3.183, 1.064, 15.342], [9.786, 9.164, 21.726], [7.124, 3.916, 22.831], [6.996, 5.663, 19.414], [3.187, 3.827, 19.087], [0.73, 9.164, 23.251], [4.537, 9.168, 21.726], [5.651, 10.918, 21.441], [7.274, 9.318, 18.659], [5.653, 5.663, 17.883], [4.306, 8.767, 15.646], [0.73, 2.166, 23.253], [8.371, 7.419, 21.244], [0.452, 2.124, 15.899], [1.4, 9.35, 16.356], [4.431, 4.349, 14.692], [3.17, 5.67, 23.202], [8.253, 7.371, 19.106], [0.4, 7.412, 21.441], [1.953, 7.727, 18.566], [4.123, 9.333, 19.657], [4.725, 3.786, 17.824], [8.44, 11.072, 18.915], [10.064, 10.825, 17.528], [0.402, 3.916, 21.44], [3.121, 10.915, 21.243], [4.996, 5.827, 15.816], [9.787, 5.664, 21.727], [2.074, 10.586, 18.667], [9.61, 7.64, 17.477], [8.411, 7.454, 15.805], [4.037, 1.818, 19.58], [8.421, 2.17, 23.202], [1.873, 10.914, 22.828], [1.759, 0.807, 16.659], [9.739, 4.198, 17.322], [7.199, 4.133, 17.347], [9.787, 2.167, 21.726], [5.979, 2.166, 23.256], [7.123, 7.417, 22.829], [8.446, 3.99, 19.12], [3.172, 9.166, 23.201], [0.514, 8.972, 18.146], [3.171, 2.168, 23.196], [7.085, 7.103, 17.381], [8.418, 5.667, 23.199], [4.537, 5.668, 21.727], [9.505, 5.713, 19.625], [8.422, 9.167, 23.202], [8.371, 10.918, 21.245], [1.182, 3.877, 16.749], [5.651, 3.917, 21.442], [3.122, 7.417, 21.244], [5.98, 9.169, 23.253], [3.747, 5.064, 12.925], [0.398, 10.915, 21.44], [9.644, 9.174, 19.648], [4.539, 2.166, 21.725], [7.125, 10.917, 22.831], [5.65, 7.418, 21.439], [7.827, 1.185, 16.944], [3.476, 7.48, 19.347], [4.62, 7.496, 17.953], [9.368, 3.953, 12.433], [9.645, 10.667, 14.653], [2.248, 2.528, 17.739], [8.465, 4.262, 16.133], [3.406, 2.732, 13.422], [5.174, 8.549, 13.444], [5.143, 10.886, 17.436], [8.316, 5.652, 15.164], [2.512, 4.602, 15.458], [6.179, 1.013, 12.116], [9.317, 1.298, 15.931], [1.159, 10.783, 11.885], [2.562, 7.259, 15.857], [8.53, 2.857, 15.09], [7.103, 2.986, 14.076], [10.411, 1.448, 12.229], [0.412, 9.207, 12.586]]}, "run_times": ["melt and quench of 2 cells with the learned potential PET-MAD, 64 runs (164 atoms): 2,962 to 7,570 s each on 4 vCPUs (AMD EPYC).", "r²SCAN relaxation, 128 runs (164 atoms): 256 to 1,338 s each on 16 vCPUs (AMD EPYC, Intel Xeon).", "HSE06 single point, 4 runs (164 atoms): 573 to 1,251 s each on 16 vCPUs (AMD EPYC, Intel Xeon)."]}